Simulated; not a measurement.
{"title": "GeH₃* → GeH₂* + H*, at neighbouring atoms of two dimers in one row (Si–GeH₃ and Si–H) on Si(001)-2×1", "sort": "decomposition of an adsorbed fragment", "process": "epitaxy on Si from the vapour, or its doping, pretreatment or contamination", "equation": "GeH₃* → GeH₂* + H*", "surface": "Si(001)-2×1: rows of dimers, eight to a cell. It is clean but for the reacting site. The site is neighbouring atoms of two dimers in one row (Si and Si), of which the first bears GeH₃ and the second H. In the equation, * marks a group on the surface.", "series": [{"series": "decomposition of an adsorbed fragment, as the site changes (reaction: GeH₃* → GeH₂* + H*; crystal: Si; face: (001)-2×1; cover of the other sites: none; other atom's group: H)", "what_changes": "the site", "here": "at neighbouring atoms of two dimers in one row (Si–GeH₃ and Si–H)"}, {"series": "decomposition of an adsorbed fragment, as the reaction changes (crystal: Si; face: (001)-2×1; cover of the other sites: none; site: neighbouring atoms of two dimers in one row; other atom's group: H)", "what_changes": "the reaction", "here": "GeH₃* → GeH₂* + H*, at neighbouring atoms of two dimers in one row (Si–GeH₃ and Si–H)"}, {"series": "decomposition of an adsorbed fragment, as the crystal changes (reaction: GeH₃* → GeH₂* + H*; face: (001)-2×1; cover of the other sites: none; site: neighbouring atoms of two dimers in one row; other atom's group: H)", "what_changes": "the crystal", "here": "Si, at neighbouring atoms of two dimers in one row (Si–GeH₃ and Si–H)"}], "method": {"slab": "The slab has 7 atomic layers, and was built at the bulk's r²SCAN+rVV10 lattice constants. Its lowest two layers are held, as is the underside's ending of H. The top's reconstruction and cover were chosen, and weren't tested against others. For this record DFT relaxed all but the 64 held atoms of the slab's 149 (GeSi₁₁₂H₃₆), in a periodic cell of 15.37 by 15.37 Å at 90° (2.36 nm²) that is 25 Å high.", "dft": "Plane-wave PAW DFT in our DFT code, with a cutoff of 510 eV (around which the plane waves fade out), the single k-point (0.25, 0.25), Gaussian smearing of 0.02 eV and a dipole correction. Structures were converged on r²SCAN+rVV10's own forces, to 0.03 eV/Å unless a doubt says otherwise, by our optimiser, in which a learned potential only chooses the next point. Each energy is then a single point with a search for lower electronic states, magnetic ones included. The values in HSE06-D3(BJ), rev-vdW-DF2 and RPBE are such single points on r²SCAN+rVV10's structures, and not those methods' own minima or saddles. RPBE has no dispersion term, so can put a state that dispersion binds, as it does a large adsorbed molecule, far too high.", "search": "Paths were searched with the potential PET-MAD (PET-MAD-S 1.6, learned from r²SCAN without spin), with D3(BJ) added. From 13 choices of reacting atoms it relaxed 97 poses with the bonds half made, tried to climb from 16 of them to saddles, and drove the bonds from 10 other starts, and found 9 paths, repeats included. The choices were of these sorts: the group's H moves to a surface Si atom that is bonded to its site, and its Ge atom bonds to a surface Si atom that is bonded to its site; the group's H moves to a surface Si atom that is bonded to its site, and its Ge atom bonds to a surface Si atom that is two bonds from its site; the group's H moves to a surface Si atom that is bonded to its site, and its Ge atom bonds to a surface Si atom that is three or more bonds from its site; the group's H moves to a surface Si atom that is two bonds from its site, and its Ge atom bonds to a surface Si atom that is bonded to its site; the group's H moves to a surface Si atom that is two bonds from its site, and its Ge atom bonds to a surface Si atom that is three or more bonds from its site; the group's H moves to a surface Si atom that is three or more bonds from its site, and its Ge atom bonds to a surface Si atom that is bonded to its site; the group's H moves to a surface Si atom that is three or more bonds from its site, and its Ge atom bonds to a surface Si atom that is two bonds from its site; the group's H moves to a surface Si atom that is three or more bonds from its site, and its Ge atom bonds to a surface Si atom that is three or more bonds from its site. 4 of the lowest paths were then tried in DFT. The record gives one that runs downhill from the gas if there is one, and otherwise the lowest, preferring those without side reactions. Each saddle has a negative curvature in DFT, and was followed down on both sides. A lower path, or another reaction altogether, may exist.", "zero_point_terms": "They are harmonic, from the vibrations of 10 atoms at and around the reacting bonds, with all the others held. Each is for r²SCAN+rVV10's own states, and needn't suit a method whose value is between others.", "warnings": "The optimiser's points go through the program's interface for dynamics, which can warn of a trajectory's energy whenever the search jumps to an unrelated structure. A real change of electronic state at a given structure shows against its single point, and is then listed as a doubt."}, "known_errors": ["This sort of step missed our check against measurements. Against a barrier that we estimated from the measured lifetime of SiH₃ on Si(001) and an assumed prefactor, with zero-point terms added and the lowest of our mechanisms, r²SCAN+rVV10 was 0.34 eV too low (36% of its size). On the same structures the error was 0.34 eV (37%) in HSE06-D3(BJ), 0.53 eV (56%) in rev-vdW-DF2, 0.40 eV (43%) in RPBE.", "In 94 random steps of this kind, a second search with two to four times the tries found a path more than 0.1 eV lower, or one with no barrier, in 6, where barriers averaged 1.0 eV. Six slower ones hadn't ended, and neither search can find a mechanism that wasn't among its routes.", "On our structures, mostly of non-metals, VASP's single points repeated 133 of r²SCAN+rVV10's barriers to 0.008 eV on average (1% of their mean size), and 159 reaction energies to 0.012 eV (1%). A finer k-mesh moved such values by under 0.01 eV on average (under 1%), and by 0.17 eV at most.", "Energies are electronic ones, extrapolated to no smearing, with no zero-point, thermal or entropy terms and no spin–orbit coupling. They hold for this slab and coverage, and the slab's size wasn't varied for this case."], "doubts": ["Some of these results are doubtful; see the notes after them."], "reacting_bonds": {"site_and_mechanism": "the group's H moves to a surface Si atom that is bonded to its site, and its Ge atom bonds to a surface Si atom that is bonded to its site", "bonds_to_form": ["H148–Si12", "Ge146–Si12"], "bonds_to_break": ["Ge146–H148"], "bonds_free_to_break_or_stay": ["Si11–Si12"]}, "outcome": "Two saddles were found on the path.", "values": [{"quantity": "barrier", "definition": "The energy of saddle 2 less that of the surface before the step. It's the path's largest rise from a minimum to a later saddle. The path itself starts 0.21 eV above the latter, and no barrier between those two was calculated.", "eV": {"r²SCAN+rVV10": 0.48, "HSE06-D3(BJ)": 0.47, "rev-vdW-DF2": 0.26, "RPBE": 0.4}, "agreement": "The slab's 3 methods with dispersion span 0.22 eV, or 46% of r²SCAN+rVV10's value.", "zero_point_term_to_add_eV": {"r²SCAN+rVV10": -0.03}}, {"quantity": "reverse barrier", "definition": "The energy of saddle 2 less that of the path's end. It's the largest such rise on the way back from the path's end.", "eV": {"r²SCAN+rVV10": 0.79, "HSE06-D3(BJ)": 0.78, "rev-vdW-DF2": 0.51, "RPBE": 0.48}, "agreement": "The slab's 3 methods with dispersion span 0.28 eV, or 35% of r²SCAN+rVV10's value.", "zero_point_term_to_add_eV": {"r²SCAN+rVV10": -0.03}}, {"quantity": "reaction energy", "definition": "The energy of the path's end less that of the surface before the step. It's negative where the step releases energy. The product is the minimum in which this path ends, and may not be the lowest.", "eV": {"r²SCAN+rVV10": -0.31, "HSE06-D3(BJ)": -0.3, "rev-vdW-DF2": -0.24, "RPBE": -0.07}, "agreement": "The slab's 3 methods with dispersion agree on the sign, and span 0.07 eV, or 23% of r²SCAN+rVV10's value. RPBE, without dispersion, has the same sign as r²SCAN+rVV10.", "zero_point_term_to_add_eV": {"r²SCAN+rVV10": 0.01}}, {"quantity": "reaction energy to the lowest product found", "definition": "The same equation's energy, to the lowest product of a separate search over sites and conformers, which a learned potential proposed and DFT relaxed. No path to that product was calculated. This case's series take this value. Its route or site, before it relaxed: the group's H moves to a surface Si atom that is three or more bonds from its site, and its Ge atom bonds to a surface Si atom that is bonded to its site. In it Si12 is bonded to Si28, Si24, Ge146 and Si11; Si16 is bonded to H148, Si32, Si28 and Si15; Ge146 is bonded to H147, H149, Si11 and Si12; H148 is bonded to Si16.", "eV": {"r²SCAN+rVV10": -1.02, "HSE06-D3(BJ)": -0.96, "rev-vdW-DF2": -1.02, "RPBE": -0.95}, "agreement": "The slab's 3 methods with dispersion agree on the sign, and span 0.06 eV, or 6% of r²SCAN+rVV10's value. RPBE, without dispersion, has the same sign as r²SCAN+rVV10."}], "rate_constants": {"about": "log₁₀ of rates in s⁻¹ over one saddle at one site, by harmonic transition-state theory. Each takes its method's energies, and r²SCAN+rVV10's quantum vibrations of the atoms that the zero-point terms cover, with those under 50 cm⁻¹ raised to that. The spread is that of the methods with dispersion. It isn't the whole error, since tunnelling, other paths, anharmonic motion and the other atoms' entropy are left out. None is given where a barrier is too low for the theory, or from a molecule that the method binds by under 3kT. They haven't been checked against measurements, and aren't rates of growth or etching.", "tables": [{"of": "From the surface before the step over saddle 2.", "rates": [{"celsius": 400, "log10_per_second": {"r²SCAN+rVV10": 8.7, "HSE06-D3(BJ)": 8.8, "rev-vdW-DF2": 10.4, "RPBE": 9.3}, "spread_in_decades": 1.7}, {"celsius": 600, "log10_per_second": {"r²SCAN+rVV10": 9.5, "HSE06-D3(BJ)": 9.6, "rev-vdW-DF2": 10.8, "RPBE": 10.0}, "spread_in_decades": 1.3}, {"celsius": 800, "log10_per_second": {"r²SCAN+rVV10": 10.0, "HSE06-D3(BJ)": 10.1, "rev-vdW-DF2": 11.1, "RPBE": 10.4}, "spread_in_decades": 1.1}, {"celsius": 1000, "log10_per_second": {"r²SCAN+rVV10": 10.4, "HSE06-D3(BJ)": 10.4, "rev-vdW-DF2": 11.2, "RPBE": 10.7}, "spread_in_decades": 0.8}]}, {"of": "Backwards from the path's end over saddle 2.", "rates": [{"celsius": 400, "log10_per_second": {"r²SCAN+rVV10": 7.3, "HSE06-D3(BJ)": 7.3, "rev-vdW-DF2": 9.4, "RPBE": 9.6}, "spread_in_decades": 2.1}, {"celsius": 600, "log10_per_second": {"r²SCAN+rVV10": 8.6, "HSE06-D3(BJ)": 8.6, "rev-vdW-DF2": 10.2, "RPBE": 10.4}, "spread_in_decades": 1.6}, {"celsius": 800, "log10_per_second": {"r²SCAN+rVV10": 9.5, "HSE06-D3(BJ)": 9.5, "rev-vdW-DF2": 10.8, "RPBE": 10.9}, "spread_in_decades": 1.3}, {"celsius": 1000, "log10_per_second": {"r²SCAN+rVV10": 10.0, "HSE06-D3(BJ)": 10.1, "rev-vdW-DF2": 11.1, "RPBE": 11.2}, "spread_in_decades": 1.1}]}]}, "notes": ["HSE06-D3(BJ)'s values are less sure, since the program warned of the surface before the step, saddle 1, saddle 2 and the path's end (dispersion reference change)."], "states": {"about": "All of these are r²SCAN+rVV10's, unless a key names another method. An atom's number is its place in the cell, and a bonded neighbour is any atom within about 1.3 times the sum of the covalent radii, which at a saddle can be a mere contact. Energies count from the surface before the step, with any arriving gas far away. An imaginary wavenumber is from DFT's curvature along a direction that the optimiser's model gave, so its size is a lower limit. Stiff vibrations are the harmonic ones above 1300 cm⁻¹, of the atoms around the reacting bonds alone. Bader's charges are left out where their basins were doubtful, and on a slab with covalent bonds between like atoms, where their signs can mislead. Löwdin's are on another scale, and are too positive by the electrons that their orbitals miss, as their mean shows. Atoms' moments are Hirshfeld's. A slab's gap and edges are those of the whole thin slab at its k-points, surface states and underside included, so they aren't the material's own. Those points omit Γ, so they can overstate even the slab's gap, and serve only to compare states. The dipole is the whole cell's, and is positive where its positive end is on top.", "in_order": [{"state": "the surface before the step", "is": "a minimum", "energy_eV": 0.0, "lengths_Å": {"H148–Si12": 4.44, "Ge146–Si12": 4.06, "Ge146–H148": 1.52, "Si11–Si12": 2.39}, "stiff_vibrations_per_cm": [2101, 2129, 2142], "bonded_neighbours_Å": {"Si11": "Si23 2.36, Si27 2.36, Si12 2.39, Ge146 2.37", "Si12": "Si28 2.34, Si24 2.35, Si11 2.39", "Ge146": "H148 1.52, H147 1.53, H149 1.53, Si11 2.37", "H148": "Ge146 1.52"}, "loewdin_charges_e": {"Si11": 0.06, "Si12": 0.04, "Ge146": 0.26, "H148": -0.02, "mean of all atoms": 0.04}, "moments_muB": {"cell": 0.0, "Si16": -0.56, "Si12": 0.56}, "gap_eV": {"r²SCAN+rVV10": 0.58, "HSE06-D3(BJ)": 0.94}, "band_edges_from_the_vacuum_eV": {"r²SCAN+rVV10": {"highest_filled": -5.2, "lowest_empty": -4.62}, "HSE06-D3(BJ)": {"highest_filled": -5.36, "lowest_empty": -4.41}}, "dipole_e_Å": -0.19}, {"state": "the path's start", "is": "a minimum", "energy_eV": 0.21, "lengths_Å": {"H148–Si12": 3.99, "Ge146–Si12": 4.01, "Ge146–H148": 1.52, "Si11–Si12": 2.38}}, {"state": "saddle 1", "is": "a saddle", "energy_eV": 0.48, "lengths_Å": {"H148–Si12": 2.22, "Ge146–Si12": 3.04, "Ge146–H148": 1.6, "Si11–Si12": 2.36}, "angles_deg": {"Ge146–H148–Si12": 104, "Si11–Si12–H148": 81, "H148–Ge146–Si12": 45, "Si11–Si12–Ge146": 50}, "imaginary_wavenumber_per_cm": 185, "stiff_vibrations_per_cm": [1736, 2121, 2150], "bonded_neighbours_Å": {"Si11": "Si23 2.34, Si27 2.35, Si12 2.36, Ge146 2.38", "Si12": "Si28 2.32, Si24 2.33, Si11 2.36", "Ge146": "H149 1.52, H147 1.52, H148 1.60, Si11 2.38", "H148": "Ge146 1.60"}, "loewdin_charges_e": {"Si11": 0.03, "Si12": 0.25, "Ge146": 0.32, "H148": -0.05, "mean of all atoms": 0.04}, "gap_eV": {"r²SCAN+rVV10": 0.52, "HSE06-D3(BJ)": 0.87}, "dipole_e_Å": -0.09}, {"state": "intermediate 1", "is": "a minimum", "energy_eV": 0.34, "lengths_Å": {"H148–Si12": 1.64, "Ge146–Si12": 2.73, "Ge146–H148": 1.84, "Si11–Si12": 2.4}}, {"state": "saddle 2", "is": "a saddle", "energy_eV": 0.48, "lengths_Å": {"H148–Si12": 1.51, "Ge146–Si12": 2.67, "Ge146–H148": 2.65, "Si11–Si12": 2.84}, "angles_deg": {"Ge146–H148–Si12": 74, "Si11–Si12–H148": 121, "H148–Ge146–Si12": 33, "Si11–Si12–Ge146": 48}, "imaginary_wavenumber_per_cm": 128, "stiff_vibrations_per_cm": [2066, 2131, 2166], "bonded_neighbours_Å": {"Si11": "Ge146 2.25, Si23 2.33, Si27 2.34, Si12 2.84", "Si12": "H148 1.51, Si28 2.35, Si24 2.35, Si11 2.84, Ge146 2.67", "Ge146": "H147 1.52, H149 1.52, Si11 2.25, Si12 2.67", "H148": "Si12 1.51"}, "loewdin_charges_e": {"Si11": 0.19, "Si12": 0.15, "Ge146": 0.3, "H148": -0.02, "mean of all atoms": 0.04}, "gap_eV": {"r²SCAN+rVV10": 0.49, "HSE06-D3(BJ)": 0.86}, "dipole_e_Å": -0.01}, {"state": "the path's end", "is": "a minimum", "energy_eV": -0.31, "lengths_Å": {"H148–Si12": 1.5, "Ge146–Si12": 2.38, "Ge146–H148": 3.23, "Si11–Si12": 3.76}, "stiff_vibrations_per_cm": [2092, 2111, 2121], "bonded_neighbours_Å": {"Si11": "Si23 2.33, Si27 2.33, Ge146 2.37", "Si12": "H148 1.50, Si28 2.35, Si24 2.35, Ge146 2.38", "Ge146": "H147 1.53, H149 1.53, Si11 2.37, Si12 2.38", "H148": "Si12 1.50"}, "loewdin_charges_e": {"Si11": 0.05, "Si12": 0.17, "Ge146": 0.14, "H148": -0.05, "mean of all atoms": 0.04}, "moments_muB": {"cell": 0.0, "Si16": 0.58, "Si11": -0.57}, "gap_eV": {"r²SCAN+rVV10": 0.63, "HSE06-D3(BJ)": 1.01}, "dipole_e_Å": -0.18}]}, "structures": {"about": "Positions in Å of the reacting groups and the atoms that hold them, with the vacuum along +z. The slab is periodic in its plane, so two bonded atoms may be printed a cell apart. The minima and saddles are r²SCAN+rVV10's.", "the path's start": "Si11 8.38 7.70 14.96; Si12 10.72 7.73 14.53; Si23 7.76 5.79 13.73; Si24 11.44 5.66 13.76; Si27 7.77 9.65 13.79; Si28 11.47 9.77 13.83; Ge146 7.78 7.57 17.27; H147 6.94 6.31 17.49; H148 9.03 7.49 18.14; H149 6.97 8.79 17.67", "saddle 1": "Si11 8.41 7.70 14.85; Si12 10.75 7.71 14.50; Si23 7.76 5.75 13.74; Si24 11.44 5.62 13.76; Si27 7.79 9.69 13.77; Si28 11.45 9.80 13.79; Ge146 9.18 7.67 17.10; H147 8.95 6.40 17.93; H148 10.73 7.65 16.73; H149 8.98 8.93 17.93", "saddle 2": "Si11 8.25 7.70 14.81; Si12 11.09 7.70 14.90; Si23 7.80 5.70 13.70; Si24 11.41 5.66 13.78; Si27 7.82 9.73 13.73; Si28 11.40 9.76 13.79; Ge146 9.24 7.71 16.83; H147 9.60 6.43 17.57; H148 11.82 7.69 16.22; H149 9.61 9.00 17.54", "the path's end": "Si11 7.78 7.71 15.10; Si12 11.54 7.67 15.12; Si23 7.73 5.80 13.77; Si24 11.46 5.72 13.81; Si27 7.73 9.62 13.77; Si28 11.48 9.60 13.78; Ge146 9.64 7.71 16.56; H147 9.62 6.50 17.49; H148 12.81 7.68 15.92; H149 9.64 8.99 17.41"}, "notes_on_the_results": {"doubts": ["A further relaxation, which began with an unpaired electron on each lone dangling bond, lowered the surface before the step by 0.18 eV in r²SCAN+rVV10, and the values use that form. The way to it wasn't calculated, and any other state with two such bonds may be too high by about as much.", "The program warned of the lowest product in HSE06-D3(BJ) (dispersion reference change).", "A lower electronic state turned up at the path's end, and was relaxed there. The path itself was followed in a higher one."]}, "run_times": ["relaxations with the learned potential PET-MAD and D3(BJ) (149 atoms): 76 s on 8 vCPUs (AMD EPYC).", "r²SCAN+rVV10 relaxation in our DFT code, with the learned potential PET-MAD choosing the steps, 14 runs (149 to 151 atoms): 84 to 730 s each on 16 vCPUs (AMD EPYC, Intel Xeon).", "r²SCAN+rVV10 single point in our DFT code, with a search for lower electronic states, 18 runs (149 atoms): 152 to 776 s each on 16 vCPUs (AMD EPYC, Intel Xeon).", "search for the step's paths with the learned potential PET-MAD and D3(BJ) (149 atoms): 2,775 s on 16 vCPUs (AMD EPYC).", "r²SCAN+rVV10 search for saddles and their ends in our DFT code, with the learned potential PET-MAD choosing the steps (149 atoms): 2,556 s on 16 vCPUs (AMD EPYC).", "rev-vdW-DF2 single point in our DFT code, with a search for lower electronic states, 2 runs (149 atoms): 319 to 591 s each on 16 vCPUs (Intel Xeon).", "RPBE single point in our DFT code, with a search for lower electronic states, 2 runs (149 atoms): 56 to 101 s each on 16 vCPUs (AMD EPYC).", "HSE06-D3(BJ) single point in our DFT code, with a search for lower electronic states, 2 runs (149 atoms): 1,073 to 1,446 s each on 16 vCPUs (Intel Xeon).", "rev-vdW-DF2 single points on 3 structures in our DFT code, with a search for lower electronic states (149 atoms): 386 s on 16 vCPUs (AMD EPYC).", "RPBE single points on 3 structures in our DFT code, with a search for lower electronic states (149 atoms): 298 s on 16 vCPUs (AMD EPYC).", "HSE06-D3(BJ) single points on 3 structures in our DFT code, with a search for lower electronic states (149 atoms): 64 s on one H200.", "r²SCAN+rVV10 force constants by finite differences in our DFT code, 4 runs (149 atoms): 785 to 3,676 s each on 16 vCPUs (AMD EPYC).", "search for the lowest product with the learned potential PET-MAD and D3(BJ) (149 atoms): 665 s on 16 vCPUs (AMD EPYC)."]}